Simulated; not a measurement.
{"formula": "Ca6AuN3", "space_group": "P2_1/m", "property": "electric field gradients and quadrupole couplings", "method": {"name": "r²SCAN", "program": "dft", "known_error": "These runs use's own PAW data, which differ from the ground state's."}, "notes": ["The gradients are for atoms at rest. Vzz is the tensor's principal value of largest size. A coupling is the size of eQVzz/h, for the isotope's tabulated quadrupole moment Q (Stone, IAEA, INDC(NDS)-0833, 2021). A site's number counts its element's sites in the structure's order.", "Spin–orbit coupling is left out, which can move the gradients at and beside Au. In our tests it moved some heavy elements' by next to nothing, and Bi's in Bi₂Se₃ by over half."], "structure": {"cell": {"a": 9.911, "b": 3.612, "c": 11.884, "beta": 103.09}, "sites": [["Ca", "2e", 0.0226, 0.25, 0.1112], ["Ca", "2e", 0.1578, 0.25, 0.7517], ["Ca", "2e", 0.2764, 0.25, 0.3275], ["Ca", "2e", 0.4338, 0.25, 0.5925], ["Ca", "2e", 0.6936, 0.25, 0.9859], ["Ca", "2e", 0.8885, 0.25, 0.5318], ["Au", "2e", 0.5428, 0.25, 0.1925], ["N", "2e", 0.1328, 0.25, 0.9453], ["N", "2e", 0.6562, 0.25, 0.5448], ["N", "2e", 1.0031, 0.25, 0.3493]], "relaxed_in": "r²SCAN", "starting_structure": "a calculated one from the Alexandria database"}, "values": {"sites": {"Ca1": {"Vzz_1e21_V_per_m2": 3.4, "asymmetry": 0.16, "isotope": "43Ca", "quadrupole_coupling_size_MHz": 3.36, "highest_NQR_line_MHz": 0.718}, "Ca2": {"Vzz_1e21_V_per_m2": -2.63, "asymmetry": 0.6, "isotope": "43Ca", "quadrupole_coupling_size_MHz": 2.59, "highest_NQR_line_MHz": 0.534}, "Ca3": {"Vzz_1e21_V_per_m2": 4.3, "asymmetry": 0.7, "isotope": "43Ca", "quadrupole_coupling_size_MHz": 4.24, "highest_NQR_line_MHz": 0.861}, "Ca4": {"Vzz_1e21_V_per_m2": 1.15, "asymmetry": 0.51, "isotope": "43Ca", "quadrupole_coupling_size_MHz": 1.14, "highest_NQR_line_MHz": 0.237}, "Ca5": {"Vzz_1e21_V_per_m2": 3.23, "asymmetry": 0.36, "isotope": "43Ca", "quadrupole_coupling_size_MHz": 3.19, "highest_NQR_line_MHz": 0.674}, "Ca6": {"Vzz_1e21_V_per_m2": -2.18, "asymmetry": 0.04, "isotope": "43Ca", "quadrupole_coupling_size_MHz": 2.15, "highest_NQR_line_MHz": 0.46}, "Au": {"Vzz_1e21_V_per_m2": 11.7, "asymmetry": 0.49, "Vzz_axis": "along c", "isotope": "197Au", "quadrupole_coupling_size_MHz": 155, "highest_NQR_line_MHz": 80.7}, "N1": {"Vzz_1e21_V_per_m2": 0.61, "asymmetry": 0.71, "isotope": "14N", "quadrupole_coupling_size_MHz": 0.301, "highest_NQR_line_MHz": 0.279}, "N2": {"Vzz_1e21_V_per_m2": 1.19, "asymmetry": 0.68, "isotope": "14N", "quadrupole_coupling_size_MHz": 0.587, "highest_NQR_line_MHz": 0.539}, "N3": {"Vzz_1e21_V_per_m2": 2.57, "asymmetry": 0.72, "isotope": "14N", "quadrupole_coupling_size_MHz": 1.27, "highest_NQR_line_MHz": 1.18}}}, "ground_state": {"method": "r²SCAN", "program": "dft", "energy_above_hull_meV_per_atom": 94, "magnetic_order": "none"}, "notes_on_the_results": {"notes": ["By Löwdin's projections in the DFT code, Au's d orbitals hold 9.75 electrons, and dxy + dx²−y² − (dxz + dyz)/2 − dz² is +0.02, with z along the axis of Vzz. These counts move charge from anions to cations, so they compare only between sites with like neighbours, and to about 0.03 electron. A positive imbalance makes Vzz more positive, but uneven p orbitals, which aren't counted, often outweigh it.", "The gradient at Au is less sure than the known error says. Those of linear gold(I) were 11 to 38% too small, and those of square-planar gold(III) up to 1.9 mm/s off, most of all where the measured one is near zero.", "At Ca1, Ca2, Ca3, Ca4, Ca5, Ca6, N1, N2 and N3, a coarser mesh of k-points may change the gradient by up to a quarter, or by 0.04 × 10²¹ V/m² where it is small."]}, "run_times": {"this_property": ["r²SCAN single point with electric field gradients (20 atoms, 480 k-points): 77 s on 16 vCPUs (Intel Xeon).", "r²SCAN single point with electric field gradients on a coarser k-mesh as a check (20 atoms, 210 k-points): 2.1 min on 4 vCPUs (Intel Xeon).", "r²SCAN single point (20 atoms, 210 k-points): 21 s on 16 vCPUs (AMD EPYC).", "Together these used 35 vCPU-minutes."]}}